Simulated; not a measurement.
{"formula": "BaAgAuSb2", "space_group": "I-4m2", "property": "Mössbauer parameters", "of": {"nucleus": "121Sb"}, "method": {"name": "r²SCAN+rVV10", "program": "dft", "known_error": "In our tests its isomer shifts missed 16 measured ones by 0.5 mm/s on average, and its quadrupole couplings missed 83 measured ones of various elements, three of them Sb's, by 10% in the median."}, "notes": ["The parameters are for atoms at rest. Velocities are for the γ ray of 37.13 keV. The coupling is eQVzz, for the ground level's tabulated quadrupole moment Q of −543 mb (Stone, IAEA, INDC(NDS)-0833, 2021).", "The isomer shift is against InSb, from the density at the nucleus by a straight line that is fitted to the measured shifts of 16 sites. In our tests that line put InSb itself at +0.47 mm/s, and not at zero. How well it ranks similar crystals hasn't been tested.", "Spin–orbit coupling is left out, which can move the gradients at and beside Au and Sb. In our tests it moved some heavy elements' by next to nothing, and Bi's in Bi₂Se₃ by over half."], "structure": {"cell": {"a": 4.889, "c": 11.274}, "sites": [["Ba", "2a", 0, 0, 0], ["Ag", "2c", 0, 0.5, 0.25], ["Au", "2d", 0, 0.5, 0.75], ["Sb", "4e", 0, 0, 0.373]], "relaxed_in": "r²SCAN+rVV10", "starting_structure": "a calculated one from the Alexandria database"}, "values": {"sites": {"Sb": {"isomer_shift_mm_per_s": 0.1, "quadrupole_coupling_mm_per_s": -11.33, "Vzz_1e21_V_per_m2": 25.9, "asymmetry": 0.66, "Vzz_axis": "along c (towards a neighbouring Sb)"}}}, "ground_state": {"method": "r²SCAN+rVV10", "program": "dft", "energy_above_hull_meV_per_atom": 63, "magnetic_order": "none"}, "notes_on_the_results": {"notes": ["By Löwdin's projections, Sb's valence shell holds 1.65 s and 3.72 p electrons, of which the p orbital along the axis of Vzz holds 1.01 electrons, and the two across it 1.36 each on average. These counts move charge from anions to cations, so they compare only between sites with like neighbours, and to about 0.03 electron. In our tests such counts followed large changes of a gradient, but not always those of about 10%. In a few test crystals an s electron was worth about −19 mm/s of shift, and a p electron +1."]}, "run_times": {"this_property": ["r²SCAN+rVV10 single point with electric field gradients (5 atoms, 3,200 k-points): 22 s on 16 vCPUs (Intel Xeon).", "r²SCAN+rVV10 single point with electric field gradients (5 atoms, 1,600 k-points): 41 s on 4 vCPUs (Intel Xeon).", "r²SCAN+rVV10 single point (5 atoms, 600 k-points): 38 s on 4 vCPUs (Intel Xeon).", "Together these used 11 vCPU-minutes."]}}